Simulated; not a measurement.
{"formula": "MgB2", "space_group": "P6/mmm", "property": "the elastic constants, and the bulk, shear and Young's moduli, in a hybrid", "method": {"name": "small strains in a hybrid, starting from the crystal as relaxed in B3LYP", "program": "dft", "run_in": "B3LYP", "as_run": ["The DFT code strained the relaxed crystal in B3LYP. Its stresses are corrected for a coarse k-mesh by runs of r²SCAN. r²SCAN has next to no gap there, so that correction is rough. With unscreened exchange a metal's shear constants may be further off."], "in_general": "The crystal is strained slightly along each independent direction, in the hybrid that relaxed it and its own magnetic order. Each cell's atoms are relaxed on a coarse k-mesh, and r²SCAN's change of stress on a fine one corrects for that, except in a magnetic or correlated insulator, or where a strain nearly closes r²SCAN's gap. The moduli are Hill's means at 0 K. The DFT code relaxes the crystal and each strained cell's atoms, and gives the stresses. Our own scripts combine them and fit the constants."}, "caution": "Some of these results are doubtful; see the notes after them.", "values": {"bulk_modulus_in_GPa": 148, "shear_modulus_in_GPa": 120, "Young's_modulus_in_GPa": 283}, "structure": {"cell": {"a": 3.077, "c": 3.514}, "sites": [["Mg", "1a", 0, 0, 0], ["B", "2d", "1/3", "2/3", 0.5]], "relaxed_in": "B3LYP", "starting_structure": "a measured one from the Crystallography Open Database"}, "notes_on_the_results": {"notes": ["The DFT code strained the relaxed crystal in B3LYP. Its stresses are corrected for a coarse k-mesh by runs of r²SCAN. r²SCAN has next to no gap there, so that correction is rough. With unscreened exchange a metal's shear constants may be further off.", "Elastic constants in GPa (atoms relaxed under strains of about 2%, x along a and y in the plane of a and b): C₁₁ = 432, C₁₂ = 51.7, C₁₃ = 25.6, C₃₃ = 292, C₄₄ = 65.4.", "A polycrystal, by Hill's mean: bulk modulus 148 GPa, shear modulus 120 GPa, Young's modulus 283 GPa, Poisson's ratio 0.18.", "With 1,210 k-points on the coarse mesh in place of 900, the bulk and shear moduli are 148 and 115 GPa, and single strains' stiffnesses move by up to 19%.", "Held at the hybrid's lattice and not its own, and with its atoms relaxed, r²SCAN gives a bulk modulus of 149 GPa and a shear modulus of 126 GPa."], "on_the_method": {"caveats": ["With 1,210 k-points on the coarse mesh in place of 900, the bulk and shear moduli are 148 and 115 GPa, and single strains' stiffnesses move by up to 19%."]}}, "run_times": {"this_calculation": ["r²SCAN relaxation in a fixed cell for the elastic constants, 5 runs (3 atoms, 12,096 k-points): from 2 s (1 step) to 22 s (4 steps) on 16 vCPUs, summing to 49 s.", "B3LYP relaxation in a fixed cell for the elastic constants, 4 runs (3 atoms, 900 k-points): from 8 s (1 step) to 43 s (5 steps) on 16 vCPUs, summing to 1.7 min.", "r²SCAN single point for the elastic constants, 10 runs (3 atoms): from 2 s (900 k-points) to 6 s (12,096 k-points) on 4 vCPUs (Intel Xeon), summing to 32 s.", "r²SCAN single point for the elastic constants, 2 runs (3 atoms, 12,096 k-points): 5 to 12 s each on 16 vCPUs.", "B3LYP single point for the elastic constants, 4 runs (3 atoms, 1,210 k-points): 10 to 33 s each on 16 vCPUs, summing to 90 s.", "Together these used 71 vCPU-minutes."]}}